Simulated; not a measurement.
{"formula": "VMoAs2", "space_group": "Pmc2_1", "property": "Bader charges", "method": {"name": "r²SCAN, with Bader's analysis of the density", "program": "our DFT code", "known_error": "In our tests on over 100 crystals, our DFT code's and VASP's mean charges of an element differed by 0.01 e in the median, and by about 0.3 e at most, in perchlorates, where our DFT code's match a calculation with all the electrons."}, "notes": ["Sites are numbered by element in the order of the structure's list, and are given only where an element's atoms differ by 0.05 e or more.", "A Bader charge is not an oxidation state: in a salt it's usually smaller, and in an alloy it also counts how the atoms share the space.", "Our own script averages the atoms' charges, and gives any maximum of the density on a bond between two like atoms of a non-metal or metalloid to those atoms.", "Electrons between the atoms, as in an electride, count as an atom's unless the density has a maximum there.", "The remaining notes are on the crystal's structure and ground state.", "r²SCAN can give a metal moments that are too large, or that the real one lacks, and can choose the wrong order."], "values": {"mean_charges_e": {"V": 1.1, "Mo": 0.67, "As": -0.89}, "charges_of_unlike_sites_e": {"As1": -0.83, "As2": -0.94}, "mean_basin_volumes_Å3": {"V": 10.5, "Mo": 14.9, "As": 19.2}}, "structure": {"cell": {"a": 3.389, "b": 6.376, "c": 5.915}, "sites": [["V", "2a", 0, 0.0602, 0], ["Mo", "2b", 0.5, 0.4389, 0.0154], ["As", "2a", 0, 0.3171, 0.3104], ["As", "2b", 0.5, 0.1766, 0.7022]], "relaxed_in": "r²SCAN", "starting_structure": "a calculated one from the Materials Project"}, "ground_state": {"method": "r²SCAN", "program": "our DFT code", "energy_above_hull_meV_per_atom": 36, "magnetic_order": "antiferromagnetic"}, "run_times": {"this_property": ["Our DFT code, r²SCAN single point with Bader charges (16 atoms, 336 k-points, spin-polarised): 1.9 min on 16 vCPUs (AMD EPYC)."]}}